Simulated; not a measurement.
{"formula": "Tl2Hg2PdCl8", "space_group": "C2/m", "property": "refractive index and optical absorption", "method": {"name": "r²SCAN+rVV10 by independent particles, moved to HSE06's gap, without excitons, local fields, phonons or spin–orbit coupling", "program": "dft", "known_error": "In our tests on 54 crystals with direct gaps over 1.2 eV, it missed the refractive index measured below the gap by 3% on average, while Abbe numbers were about a quarter too high, and absorption near the edge was often only half the measured."}, "notes": ["If p, d or f levels of Tl and Hg form a band edge, spin–orbit coupling mixes them, which can brighten a weak or forbidden transition, though not one that parity forbids, and can shrink the spread between polarisations.", "If this gap lies between the filled and the empty d levels of Pd, excitations within that shell can absorb light far below it.", "The onsets share the error of HSE06's gap. We have no test on such crystals, and in our tests on nine compounds of Pd, Pt or Ir without moments, none an oxide, fluoride or chloride, HSE06 missed the measured gap by 0.3 eV on average, either way.", "In our tests on five halides of Tl or Pb, HSE06's gap with the coupling was 0.4 to 1.0 eV narrower than the measured one.", "Coordinates of k are in the reciprocal axes of the conventional cell.", "The remaining notes are on the crystal's structure and ground state.", "In our tests on compounds of Rh, Ir, Pd, Pt or Au with oxygen or a halogen, the gap in r²SCAN+rVV10 was typically 30 to 50% narrower than HSE06's, which may itself be too wide."], "caution": "Some of these results are doubtful; see the notes after them.", "structure": {"cell": {"a": 11.287, "b": 6.633, "c": 9.571, "beta": 108.74}, "sites": [["Tl", "4i", 0.3983, 0, 0.1663], ["Hg", "4i", 0.134, 0, 0.4029], ["Pd", "2a", 0, 0, 0], ["Cl", "4i", 0.0849, 0, 0.6959], ["Cl", "4i", 0.3517, 0, 0.5068], ["Cl", "8j", 0.138, 0.2431, 0.1305]], "relaxed_in": "r²SCAN+rVV10", "starting_structure": "a measured one from the Crystallography Open Database"}, "values": {"refractive_index_at_long_wavelengths": 2.03, "electronic_permittivity": 4.12, "refractive_index_at_589_nm": 2.09, "refractive_index_at_589_nm_by_polarisation": {"at 15° from c": 1.99, "along b": 2.04, "at 34° from a": 2.23}, "birefringence_at_long_wavelengths": 0.213, "birefringence_at_589_nm": 0.237, "abbe_number": 23, "onset_of_direct_absorption_at_1_per_μm_eV": 3.93, "onset_above_band_gap_eV": 1.01, "onset_of_direct_absorption_at_10_per_μm_eV": 4.38, "direct_absorption_at_589_nm_per_μm": 0, "efficiency_of_an_ideal_solar_cell_0.5_μm_thick_by_direct_absorption_percent": 1.4}, "ground_state": {"method": "r²SCAN+rVV10", "program": "dft", "energy_above_hull_meV_per_atom": 0, "magnetic_order": "none"}, "notes_on_the_results": {"notes": ["Every transition is moved up by 1.25 eV, which makes the least direct gap 3.12 eV, as in HSE06. The band gap in HSE06 is 2.92 eV, and without phonons nothing is absorbed between the two.", "The transition across r²SCAN+rVV10's least direct gap, at a point near k = (0.33, 0.5, −0.02), is forbidden or nearly so: its Kane energy 2|p|²/m is under 0.01 eV. The first transition at that point whose mean Kane energy is 1 eV or more lies 2.75 eV higher.", "Direct absorption that is under 1 per μm, but can still matter in a thick piece, begins at the least direct gap of 3.12 eV.", "Some polarisation reaches 1 per μm at 3.15 eV, but from 3.39 to 3.88 eV none does, and only at 4.23 eV do they all. The first polarisation lies at 53° from c and the last along b, 90° apart. In between, the strongest absorption falls back to 0.70 per μm, at 3.77 eV.", "Up to 10 eV, the mean ε₂, smoothed, has a peak of 6.7 at 7.5 eV.", "Sunlight (AM1.5G) offers 2.3 mA/cm² above the band gap of 2.92 eV, of which a film 500 nm thick on a mirror, with no reflection at its front, absorbs 0.6 by direct transitions. With only the radiative loss of a perfect absorber with that gap, a film's efficiency would be 1.4%.", "A weaker band lies below the main absorption, and the onset at 1 per μm may be either's."]}, "run_times": {"this_property": ["HSE06 single point with band energies (13 atoms, 30 k-points, bands at 7 k-points): 32 s on 16 vCPUs (AMD EPYC).", "r²SCAN+rVV10 single point with independent-particle optics, 2 runs (13 atoms, 63 k-points): 44 s (1 k-point for the optics, 29 empty bands) and 6.2 min (67 empty bands) on 4 vCPUs (AMD EPYC).", "Together these used 36 vCPU-minutes."]}}